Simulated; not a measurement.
{"formula": "MgAl2SiN4", "space_group": "I-42m", "property": "Seebeck coefficient against doping and temperature", "of": {"carriers": "electrons"}, "method": {"name": "Boltzmann equation at a constant relaxation time, on HSE06's bands with spin–orbit coupling, as our own script fitted them to its levels and r²SCAN's", "program": "The DFT code and BoltzTraP2 26.3.1", "known_error": "In our only tests with gaps over 1 eV in r²SCAN, on three oxides and TiCoSb, whose gaps reach 2.2 eV, it fell short of all 14 measured coefficients, typically by a third."}, "notes": ["BoltzTraP2 interpolated the bands from 216 k-points that symmetry leaves distinct, and misses further points near the edges by about 1 meV.", "Each mass is that of one parabolic band with as many electrons and the same conductivity or Seebeck coefficient.", "The values without an axis are for grains of all orientations side by side.", "While one sign of carrier conducts, the coefficient depends on how the relaxation time changes with energy, and not on its length. The second set of values has scattering in proportion to the density of states, which in doped crystals missed measurements by more, nearly always falling short, and sometimes had the wrong sign.", "Doping only moves the Fermi level in the static crystal's bands, which is crude at 10²¹ per cm³. Phonon drag and polarons are left out, and whether the crystal can be so doped or so heated isn't calculated.", "The remaining notes are on the crystal's structure and ground state.", "The gap in r²SCAN is typically 20 to 30% too narrow, by our tests."], "caution": "Some of these results are doubtful; see the notes after them.", "values": {"net_doping_per_cm3": [1e+18, 1e+19, 1e+20, 1e+21], "seebeck_coefficient_microvolt_per_K": {"300 K": [-372, -185, -54, null], "600 K": [-462, -267, -102, null], "900 K": [-516, -320, -144, null]}, "seebeck_coefficient_with_scattering_by_density_of_states_microvolt_per_K": {"300 K": [-324, -145, -35, null], "600 K": [-414, -223, -69, null], "900 K": [-466, -270, -98, null]}, "seebeck_coefficient_by_axis_microvolt_per_K": {"a": {"300 K": [-372, -184, -53, null], "600 K": [-461, -267, -101, null], "900 K": [-515, -319, -142, null]}, "c": {"300 K": [-373, -185, -55, null], "600 K": [-463, -269, -104, null], "900 K": [-519, -323, -148, null]}}, "conductivity_over_relaxation_time_1e18_per_ohm_m_s": {"300 K": [0.072, 0.72, 7.0, null], "600 K": [0.071, 0.71, 6.9, null], "900 K": [0.07, 0.7, 6.8, null]}, "conductivity_over_relaxation_time_by_axis_1e18_per_ohm_m_s": {"a": {"300 K": [0.076, 0.76, 7.3, null], "600 K": [0.075, 0.74, 7.2, null], "900 K": [0.073, 0.73, 7.1, null]}, "c": {"300 K": [0.064, 0.64, 6.3, null], "600 K": [0.063, 0.63, 6.3, null], "900 K": [0.063, 0.63, 6.2, null]}}, "fermi_level_above_the_conduction_band_bottom_eV": {"300 K": [-0.04, 0.03, 0.2, null], "600 K": [-0.15, -0.02, 0.19, null], "900 K": [-0.27, -0.08, 0.17, null]}, "conductivity_mass_in_electron_masses": {"300 K": [0.39, 0.39, 0.4, null], "600 K": [0.4, 0.4, 0.41, null], "900 K": [0.4, 0.4, 0.41, null]}, "seebeck_mass_in_electron_masses": {"300 K": [0.39, 0.39, 0.39, null], "600 K": [0.39, 0.39, 0.4, null], "900 K": [0.4, 0.4, 0.41, null]}, "highest_power_factor_over_relaxation_time_1e10_W_per_m_K2_s": {"300 K": 2.6, "600 K": 8.8, "900 K": 22}, "doping_at_that_power_factor_per_cm3": {"300 K": 2e+19, "600 K": 4e+20, "900 K": 5e+20}, "seebeck_coefficient_at_that_power_factor_microvolt_per_K": {"300 K": -131, "600 K": -56, "900 K": -83}, "with_a_coefficient_of_at_least_100_microvolt_per_K": {"highest_power_factor_over_relaxation_time_1e10_W_per_m_K2_s": {"600 K": 7.3, "900 K": 15}, "doping_at_that_power_factor_per_cm3": {"600 K": 6e+19, "900 K": 2e+20}, "seebeck_coefficient_at_that_power_factor_microvolt_per_K": {"600 K": -132, "900 K": -100}}, "gap_of_these_bands_eV": 4.48}, "structure": {"cell": {"a": 4.466, "c": 8.417}, "sites": [["Mg", "2a", 0, 0, 0], ["Al", "4d", 0, 0.5, 0.25], ["Si", "2b", 0, 0, 0.5], ["N", "8i", 0.2211, 0.2211, 0.3737]], "relaxed_in": "r²SCAN", "starting_structure": "a calculated one from the Alexandria database"}, "ground_state": {"method": "r²SCAN", "program": "dft", "energy_above_hull_meV_per_atom": 43, "magnetic_order": "none"}, "notes_on_the_results": {"notes": ["The bands are r²SCAN's, corrected by a fit to HSE06's own levels at 60 k-points. Near the edges the fit misses a point that is left out of it by about 1 meV, on average.", "The bands have a gap of 4.48 eV, against a gap of 3.81 eV in r²SCAN with spin–orbit coupling.", "Within 0.3 eV of their bottom, the conduction bands have minima at Γ (one valley).", "A null Seebeck coefficient at one doping is where the Fermi level would lie over 0.5 eV beyond the gap, which wasn't calculated.", "The highest power factor is sought among the dopings of 10¹⁷ to 10²¹ per cm³ that give the coefficient the carriers' own sign, and leave the Fermi level within 0.5 eV of the gap. At 600 and 900 K it is still rising at one of those limits. At 600 and 900 K its coefficient is under 100 μV/K in size, so the carriers' own conduction of heat would leave a poor thermoelectric."]}, "run_times": {"this_property": ["r²SCAN+SOC single point with band energies, 2 runs (8 atoms, 5×5×5 k-mesh): 9 s (bands at 50 k-points) and 16 s (bands at 182 k-points) on 16 vCPUs (AMD EPYC).", "r²SCAN+SOC single point with band energies, 3 runs (8 atoms, 5×5×5 k-mesh): from 7 s (bands at 5 k-points) to 11 s (bands at 12 k-points) on 4 vCPUs (AMD EPYC), summing to 28 s.", "Gaussian-process model of a hybrid's correction to the bands, 3 runs: 2 s each on 4 vCPUs (AMD EPYC), summing to 6 s.", "HSE06+SOC single point with band energies, 2 runs (8 atoms, 75 k-points, light settings): 27 s (bands at 28 k-points) and 28 s (bands at 20 k-points) on 16 vCPUs (AMD EPYC).", "BoltzTraP2, band interpolation and Boltzmann transport (8 atoms, 12 bands, 216 irreducible k-points): 9 s on 4 vCPUs (AMD EPYC).", "BoltzTraP2, band interpolation and search for valleys (8 atoms, 12 bands, 216 irreducible k-points): 5 s on 4 vCPUs (AMD EPYC).", "Together these used 25 vCPU-minutes."]}}